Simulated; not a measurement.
{"formula": "Ti3PoCl7", "space_group": "P3m1", "property": "magnetocrystalline anisotropy and orbital moments", "method": {"name": "r²SCAN with spin–orbit coupling, by second variation with a local stand-in for r²SCAN's exchange–correlation kernel in the spins' response", "program": "dft", "known_error": "Our tests hardly cover such a crystal, and so don't give its error."}, "notes": ["These values belong to the calculated collinear order, which may well not be the real one, and another order would have others.", "Orbital moments are means over a site's atoms, within atomic spheres, in second variation, and positive where parallel to the atom's spin.", "None of the insulators with first-row d³ or high-spin d⁵ ions that we set against measurement had a measured anisotropy over 0.3 meV per magnetic atom. Where the calculated one was larger, PBE and r²SCAN have differed by as much as a factor of two or three.", "The finest k-mesh has 640 points, with 161 empty bands and a smearing of 0.05 eV.", "The anisotropy is for 0 K, and includes the dipolar energy. We haven't tested the orbital moments against measurements.", "The remaining notes are on the crystal's structure and ground state.", "Nearly all the compounds of Po from which the hull is built are copies of like elements' compounds, so a missing competing phase is likelier than usual.", "Without spin–orbit coupling, the gap in r²SCAN+U+rVV10 of a compound of Pb, Bi or Po can be far wider than the real one, as it is in PbTe and Bi₂Te₃.", "With spin–orbit coupling a gap in r²SCAN+U+rVV10 is usually too narrow, so it needn't be nearer the real one than the gap without.", "r²SCAN+U+rVV10 can choose the wrong magnetic order, or give one to a crystal that really has none.", "A U can give moments to a compound with one d electron that really has none, as it does the metal SrVO₃, and VO₂, whose ions really pair."], "caution": "Some of these results are doubtful; see the notes after them.", "values": {"anisotropy_constant_MJ_per_m3": -6.63, "anisotropy_energy_meV_per_magnetic_atom": -4.0, "easy_plane_at_right_angles_to": "c", "direction_is_clear_of_the_known_error": null, "spin_magnetisation_T": 0.12, "orbital_moments_μB": {"spins along c": {"Ti": -0.005, "Po": 0.012}, "spins along a": {"Ti": -0.032, "Po": 0.01}}}, "structure": {"cell": {"a": 7.252, "c": 6.365}, "sites": [["Ti", "3d", 0.1631, 0.8369, 0], ["Po", "1a", 0, 0, 0.3049], ["Cl", "1b", "1/3", "2/3", 0.766], ["Cl", "3d", 0.4921, 0.5079, 0.2017], ["Cl", "3d", 0.8387, 0.1613, 0.7885]], "relaxed_in": "r²SCAN+U+rVV10 (U = 1.4 eV on Ti)", "starting_structure": "a guess, made by putting other elements into another crystal's structure, with its cell estimated from like compounds, by learned potentials and a fit to DFT's volumes"}, "ground_state": {"method": "r²SCAN+U+rVV10", "program": "dft", "energy_above_hull_meV_per_atom": 65, "magnetic_order": "ferromagnetic", "kind_of_order_is_decided_in_this_method": false}, "notes_on_the_results": {"notes": ["These values may be far off, even in sign, since it is an insulator whose Ti has 0 of one spin's d orbitals, and none of the other's, over 80% full.", "Spin–orbit coupling is added to the collinear state by second variation. In r²SCAN the spin moments within atomic spheres are Ti 0.84, Po −0.12 μB. This calculation leaves out the U, so its moments and gap differ from the ground state's. Without spin–orbit coupling, and on a rough k-mesh, the gap is about 0.5 eV.", "The spins come out lying in the plane at right angles to c. Along c they cost 4.00 meV per magnetic atom more, so K = −6.63 MJ/m³, to within about 0.02 from the k-points and their smearing.", "In meV per magnetic atom, the energy along a less that along c is made of −4.00 from spin–orbit coupling in second variation and +0.00 from the dipolar fields of every atom's moment, an anion's too (without a sample's shape). Half the change in each element's spin–orbit energy is Ti −0.01, Po −3.24, Cl −0.01. That splits what two elements cause together equally between them, and would add up to the first part if second order were exact.", "The anisotropy field 2|K|/M would be 138.2 T, but no field, magnetic hardness or energy product is given as a value where μ₀M is under 0.2 T.", "The DFT code's own check of how the spins respond is poor here, so second variation may be far off a self-consistent result.", "The remaining notes are on the crystal's structure and ground state.", "The magnetic order is undecided, since the lowest states are too close to rank with confidence.", "The gap depends on the order: in r²SCAN+U+rVV10 and on the same k-points, another state, with opposed spins and no net moment, has a gap that is 0.07 eV wider."]}, "run_times": {"this_property": ["r²SCAN single point with force-theorem magnetic anisotropy, 2 runs (11 atoms, spin-polarised): 3.1 min (48 k-points) and 4.1 min (80 k-points) on 4 vCPUs (Intel Xeon).", "r²SCAN single point with force-theorem magnetic anisotropy (11 atoms, 80 k-points, 640-point k-mesh for the non-self-consistent bands, spin-polarised): 3.2 min on 16 vCPUs (Intel Xeon).", "pymatgen, Ewald sums of magnetic dipoles: 1 s on 4 vCPUs (Intel Xeon).", "Together these used 80 vCPU-minutes."]}}